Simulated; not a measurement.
{"formula": "AgPuCl6", "space_group": "R-3", "property": "effective masses", "method": {"name": "r²SCAN+rVV10 without spin–orbit coupling or phonons, as the bare bands' conductivity masses, averaged over each edge's carriers at 300 K", "program": "The DFT code and BoltzTraP2 26.3.1"}, "notes": ["A carrier's mass is the harmonic mean over directions.", "The distance to the next band is the least at one k-point, among the states within 0.1 eV of the edge.", "A density-of-states mass is that of one band with both spins which would hold as many carriers.", "The moments are held in their order, which a real crystal may have lost at 300 K. Another order, even of nearly the same energy, can halve or double a heavy mass.", "In reality an actinide's 5f bands are much changed by spin–orbit coupling and by correlation, which are left out, so the figures for any edge that is made of them are only a rough guide.", "Coordinates of k are in the reciprocal axes of the conventional cell.", "The remaining notes are on the crystal's structure and ground state.", "A partly filled 5f shell has several states in r²SCAN, and a calculation can end in one that is up to 0.1 eV per atom above the lowest, with another gap and another ranking of the magnetic orders.", "r²SCAN puts the filled 5f levels of plutonium too high and the empty ones too low, so the real gap may be much wider than r²SCAN's, as it was by 1.5 to 2 eV in our tests of three dioxides.", "r²SCAN+rVV10 can choose the wrong magnetic order, or give one to a crystal that really has none."], "caution": "Some of these results are doubtful; see the notes after them.", "structure": {"cell": {"a": 6.361, "c": 17.827}, "sites": [["Ag", "3a", 0, 0, 0], ["Pu", "3b", 0, 0, 0.5], ["Cl", "18f", -0.0077, 0.3204, 0.582]], "relaxed_in": "r²SCAN+rVV10", "starting_structure": "a calculated one from the Open Quantum Materials Database"}, "values": {"electron_mass_mₑ": 27, "electron_masses_by_direction_mₑ": {"in the ab plane": 44, "along c": 15}, "electron_density_of_states_mass_mₑ": 7.3, "effective_density_of_conduction_states_at_300_K_per_cm3": 5e+20, "conduction_bottom_at": "zone-boundary point k = (0, 0, 1.5)", "distance_to_the_next_conduction_band_of_its_spin_eV": 0.03, "distance_to_the_conduction_bottom_of_the_other_spin_eV": 0.74, "hole_mass_mₑ": 3.3, "hole_masses_by_direction_mₑ": {"in the ab plane": 2.7, "along c": 5.5}, "hole_density_of_states_mass_mₑ": 4.0, "effective_density_of_valence_states_at_300_K_per_cm3": 2e+20, "valence_top_at": "zone-boundary point k = (0, 0.5, 1)", "distance_to_the_next_valence_band_of_its_spin_eV": 0.06, "distance_to_the_valence_top_of_the_other_spin_eV": 0.12}, "ground_state": {"method": "r²SCAN+rVV10", "program": "dft", "energy_above_hull_meV_per_atom": 51, "magnetic_order": "ferromagnetic", "kind_of_order_is_decided_in_this_method": false}, "notes_on_the_results": {"notes": ["The gap of these bands, 0.45 eV, is well under HSE06's, 1.00, so their edges may be other states than the real ones, or have other shapes.", "The remaining notes are on the crystal's structure and ground state.", "The ground state's moments on plutonium are the spins alone, without the orbital moments that spin–orbit coupling brings. The real moments on plutonium, and their order, may be quite different, or they may vanish.", "The magnetic order is undecided, since the lowest states are too close to rank with confidence.", "The gap depends on the order: in r²SCAN+rVV10 and on the same k-points, another state, with opposed spins and no net moment, has a gap that is 0.12 eV wider."], "on_the_method": {"known_error": "We have no test on magnets or on bands as narrow as its electrons' and holes', whose masses depend strongly on the functional, and whose real carriers often hop as small polarons."}}, "run_times": {"this_property": ["r²SCAN+rVV10 single point with band energies, 5 runs (8 atoms, 6×6×6 k-mesh, spin-polarised): from 42 s (bands at 56 k-points) to 70 s (bands at 268 k-points) on 16 vCPUs, summing to 4.2 min.", "BoltzTraP2, band interpolation and Boltzmann transport (8 atoms, 8 bands, 583 irreducible k-points): 9 s on 4 vCPUs (AMD EPYC).", "Together these used 68 vCPU-minutes."]}}